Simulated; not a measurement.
{"formula": "Ba2NbN3", "space_group": "C2/c", "property": "lattice thermal conductivity", "of": {"temperature_K": 600}, "method": {"name": "the phonons' Boltzmann equation with three-phonon, four-phonon and isotope scattering, and wave-like tunnelling between branches, on forces from r²SCAN", "program": "The DFT code, phono3py 4.13 and FourPhonon 1.3, with our own scripts for the force constants", "known_error": "In our test of r²SCAN near 300 K on 7 crystals with such strongly damped phonons, it was typically a factor of 1.4 from the measured value, and mostly too low."}, "notes": ["The crystal is taken as perfectly ordered, and any mixing of its elements on one kind of site, as in a solid solution, would usually lower the conductivity, and greatly if their masses differ widely.", "The conductivity is a mean over directions, for the perfect lattice as it is at 0 K, whether or not that survives to this temperature.", "The force constants were fitted to the forces in 70 randomly displaced supercells, with Born charges found by perturbation theory with r²SCAN.", "The strongest bonds set the cubic forces' share, which says little of a loosely held atom.", "The carriers' medians are weighted by the heat that each mode carries, and that of the free path needn't be the product of the other two. These medians follow whichever modes still carry the heat, so more scattering can raise them.", "Branches are counted from the lowest at each wavevector.", "The phonons' mesh has 270 wavevectors, and a listed mode's share of the heat is that of all its equivalent wavevectors together. The modes nearest Γ also stand for the longer waves that the mesh misses, so their shares, and those of the lowest frequencies, depend on the mesh. The four-phonon rates are sampled at random, so the lifetime and share of a mode that is scattered mostly that way can be far off.", "Tunnelling between branches is in the conductivity, and is left out of the shares of the heat and of the medians.", "The grains' walls are taken to scatter every phonon. The values by axis within one grain have the bulk crystal's tunnelling.", "An element's sites are numbered in the order in which the structure lists them.", "Wavevectors q are in the reciprocal axes of the conventional cell.", "The remaining notes are on the crystal's structure and ground state.", "The gap in r²SCAN is typically 20 to 30% too narrow, by our tests."], "caution": "Some of these results are doubtful; see the notes after them.", "values": {"conductivity_W_per_m_K": 1.2, "conductivity_by_axis_W_per_m_K": {"a": 1.4, "b": 0.97, "c": 1.1}, "principal_conductivities_W_per_m_K": [0.97, 1.1, 1.4], "isotopically_pure_conductivity_W_per_m_K": 1.2, "conductivity_in_100_nm_grains_W_per_m_K": 1.0, "conductivity_by_axis_within_one_100_nm_grain_W_per_m_K": {"a": 1.3, "b": 0.85, "c": 1.0}, "frequency_below_which_heat_is_carried_in_100_nm_grains_cm-1": {"50%": 49, "90%": 387}, "percent_of_heat_by_the_lowest_three_branches_in_100_nm_grains": 47, "lattice_thermal_diffusivity_mm2_per_s": 0.6, "isochoric_heat_capacity_MJ_per_m3_K": 1.94, "heat_carriers": {"median_free_path_nm": 8.1, "median_speed_km_per_s": 2.2, "median_lifetime_ps": 4.0, "percent_of_heat_capacity_that_carries_half_the_heat": 0.83}, "frequency_below_which_heat_is_carried_cm-1": {"50%": 43, "90%": 364}, "percent_of_heat_by_frequency_cm-1": {"0 to 100": 74, "100 to 200": 6, "200 to 300": 6, "300 to 400": 7, "400 to 500": 1, "500 to 600": 0, "600 to 700": 2, "700 to 800": 3, "over 800": 2}, "percent_of_heat_by_branch": {"1": 18, "2": 22, "3": 14, "4": 4, "5": 6, "6": 1, "7 to 72": 35}, "modes_that_carry_the_most_heat": [{"branch": 3, "at": "q = (1/9, 0, 0)", "equivalent_wavevectors": 2, "frequency_cm-1": 27, "speed_km_per_s": 4.3, "lifetime_ps": 17, "percent_of_heat": 4.2}, {"branch": 3, "at": "q = (0, 1/5, 0)", "equivalent_wavevectors": 2, "frequency_cm-1": 26, "speed_km_per_s": 4.5, "lifetime_ps": 16, "percent_of_heat": 3.9}, {"branch": 2, "at": "q = (1/9, 1/5, 0)", "equivalent_wavevectors": 4, "frequency_cm-1": 22, "speed_km_per_s": 2.6, "lifetime_ps": 17, "percent_of_heat": 2.7}, {"branch": 2, "at": "q = (1/9, 0, 0)", "equivalent_wavevectors": 2, "frequency_cm-1": 14, "speed_km_per_s": 2.5, "lifetime_ps": 32, "percent_of_heat": 2.6}, {"branch": 3, "at": "q = (1/9, 1/5, 0)", "equivalent_wavevectors": 4, "frequency_cm-1": 34, "speed_km_per_s": 3.7, "lifetime_ps": 7.7, "percent_of_heat": 2.6}, {"branch": 2, "at": "q = (0, 0, 1/3)", "equivalent_wavevectors": 2, "frequency_cm-1": 21, "speed_km_per_s": 2.3, "lifetime_ps": 20, "percent_of_heat": 2.3}, {"branch": 1, "at": "q = (1/9, 1/5, 0)", "equivalent_wavevectors": 4, "frequency_cm-1": 19, "speed_km_per_s": 2.4, "lifetime_ps": 16, "percent_of_heat": 2.1}, {"branch": 2, "at": "q = (0, 1/5, 1/3)", "equivalent_wavevectors": 4, "frequency_cm-1": 25, "speed_km_per_s": 2.6, "lifetime_ps": 8.2, "percent_of_heat": 1.7}], "heat_capacity_weighted_anharmonic_linewidth_percent_of_frequency": 6.2, "cubic_forces_at_classical_thermal_displacements_percent_of_harmonic": 21, "four_phonon_percent_of_heat_carrying_phonons_scattering": 17, "tunnelling_percent_of_conductivity": 36}, "structure": {"cell": {"a": 6.174, "b": 11.815, "c": 13.278, "beta": 91.49}, "sites": [["Ba", "8f", 0.2426, 0.1138, 0.4237], ["Ba", "8f", 0.2464, 0.1986, 0.8569], ["Nb", "8f", 0.2386, 0.498, 0.3338], ["N", "4e", 0, 0.0063, 0.25], ["N", "4e", 0, 0.567, 0.25], ["N", "8f", 0.1852, 0.3435, 0.3707], ["N", "8f", 0.223, 0.0895, 0.0495]], "relaxed_in": "r²SCAN", "starting_structure": "a calculated one from the Materials Project"}, "ground_state": {"method": "r²SCAN", "program": "dft", "energy_above_hull_meV_per_atom": 0, "magnetic_order": "none"}, "notes_on_the_results": {"notes": ["The direction of the lowest principal value lies along b.", "The conductivity would be 14% higher without four-phonon scattering, and unchanged in the relaxation-time approximation.", "Our own correction for the longest sound waves, which phono3py's mesh samples poorly, gives 9% of the conductivity.", "Tunnelling isn't calculated again for the mean values without four-phonon scattering, with one isotope of each element and in grains, but is held at 0.42 W/(m K).", "By the fitted force constants, the lowest optical mode at Γ is 45 cm⁻¹, moving the atoms mostly along a, with 69% of its kinetic energy on Ba (45% on Ba1 and 25% on Ba2) and 21% on Nb; and the lowest mode of the waves that double the cell, at q = (0, 0, 1/2), is 26 cm⁻¹, moving the atoms mostly along b, with 66% of its kinetic energy on Ba (34% on Ba1 and 33% on Ba2), 23% on Nb and 11% on N. Under 40 cm⁻¹ the fit can be off by tens of cm⁻¹, and can hide a weak instability.", "At 600 K its phonons are strongly damped. Heat then also shifts their frequencies, which is left out, and can change the value by a third or more.", "A separate calculation of its harmonic spectrum, by frozen waves, found no imaginary mode at its own wavevectors."]}, "run_times": {"this_property": ["Drawing of randomly displaced supercells: 2 s on 4 vCPUs (Intel Xeon).", "r²SCAN single point, 60 runs: from 10 s (96 atoms, 2 k-points) to 38 s (120 atoms, 4 k-points) on 16 vCPUs (AMD EPYC), summing to 17 min.", "r²SCAN single point, 14 runs: from 23 s (72 atoms, 2 k-points) to 37 s (96 atoms, 1 k-point) on 4 vCPUs (AMD EPYC), summing to 7.2 min.", "r²SCAN DFPT permittivity and Born charges with their ground state (24 atoms, 30 k-points, further k-points of its own for the field's response): 32 s on 16 vCPUs (AMD EPYC).", "phono3py and FourPhonon, phonon Boltzmann transport with three-phonon scattering and randomly sampled four-phonon processes, after a fit of force constants to given forces (24 atoms, 270 three-phonon q-points): 8.6 min on 16 vCPUs (AMD EPYC).", "Together these used 7.4 vCPU-hours."]}}